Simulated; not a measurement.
{"formula": "ZnCr2SnO6", "space_group": "R3", "property": "surface energy and band edges", "of": {"face": "(0 0 0 1)", "terminations": ["Cr, with 3 O at 0.98 Å and Sn at 1.76 Å beneath it as cut", "Zn, with 3 O at 0.65 Å beneath it as cut"]}, "method": {"name": "r²SCAN+U (U = 1 eV on Cr) on a slab", "program": "dft"}, "notes": ["The cut breaks 13.1 Cr–O (2.04 Å) and 13.1 Zn–O (2.28 Å) bonds per nm², for the two new faces together.", "The slab's two sides differ, so its energy and stress are their means, and any pair of numbers is in the order of the terminations.", "With a U, the d or f electrons at a face may have several states, and no other was sought.", "The slab is bare and stoichiometric. A learned potential (PET-OMat) chose its cut.", "The values leave out spin–orbit coupling.", "The remaining notes are on the crystal's structure and ground state.", "In our tests on oxides, the gap in r²SCAN with a U missed measured ones by 0.5 eV on average, and was about as often too wide as too narrow.", "r²SCAN+U can choose the wrong magnetic order, or give one to a crystal that really has none."], "caution": "Some of these results are doubtful; see the notes after them.", "structure": {"cell": {"a": 5.142, "c": 13.744}, "sites": [["Zn", "3a", 0, 0, 0], ["Cr", "3a", 0, 0, 0.2149], ["Cr", "3a", 0, 0, 0.7165], ["Sn", "3a", 0, 0, 0.5111], ["O", "9b", 0.0388, 0.6853, 0.7877], ["O", "9b", 0.047, 0.3574, 0.2858]], "relaxed_in": "r²SCAN+U (U = 1 eV on Cr)", "starting_structure": "a calculated one from the Alexandria database", "slab": {"atoms": 50, "thickness_A": 22.9, "surface_cell": {"a": 5.14, "b": 5.14, "gamma": 120.0}}}, "values": {"mean_surface_energy_J_per_m2": null, "ionisation_energy_eV": null, "electron_affinity_eV": null}, "ground_state": {"method": "r²SCAN+U", "program": "dft", "energy_above_hull_meV_per_atom": 104, "magnetic_order": "ferromagnetic"}, "notes_on_the_results": {"notes": ["Those differ slightly, which adds to the error of any difference between the runs, and can by itself fail a check.", "As cut, the slab has an electric field inside, from a polar cut or from charge that passes between its sides, and it wasn't relaxed. Another termination of this face needn't have one. Such a field tilts a slab's levels, and makes its energy depend on its thickness. So its figures are unreliable, and none is given as a value."], "on_the_method": {"known_error": "None applies, since it gives no value."}}, "run_times": {"this_property": ["The learned potential PET-OMat, first guess at the structure, which DFT may not use (10 atoms): 9 s on 4 vCPUs (Intel Xeon).", "The learned potential PET-OMat, screening and relaxations of candidate slabs, 6 runs (at most 96 atoms): from 41 s (1 face) to 4.9 min (14 faces) on 16 vCPUs, summing to 12 min.", "r²SCAN+U single point, 26 runs (spin-polarised): from 19 s (40 atoms, 9 k-points, cell with vacuum) to 16 min (60 atoms, 88 k-points, cell with vacuum) on 16 vCPUs, summing to 1.9 h.", "r²SCAN+U single point, 7 runs (10 atoms, spin-polarised): from 34 s (96 k-points) to 3.5 min (360 k-points) on 4 vCPUs (Intel Xeon), summing to 7.5 min.", "r²SCAN+U single point, 2 runs (50 atoms, spin-polarised, cell with vacuum): 2.2 min (16 k-points) and 10 min (121 k-points) on 16 vCPUs (Intel Xeon).", "r²SCAN+U relaxation in a fixed cell, 9 runs (spin-polarised, cell with vacuum): from 77 s (40 atoms, 9 k-points, 6 steps) to 12 min (80 atoms, 15 k-points, 8 steps) on 16 vCPUs (Intel Xeon), summing to 39 min.", "HSE06 single point (10 atoms, 4×4×4 k-mesh, spin-polarised): 21 s on 16 vCPUs (Intel Xeon).", "r²SCAN+U single point with band energies (10 atoms, 4×4×4 k-mesh, bands at 1 k-point, spin-polarised): 15 s on 4 vCPUs (Intel Xeon).", "r²SCAN+U single point with band energies, 3 runs (spin-polarised, cell with vacuum): from 4.2 min (80 atoms, 24 k-points, bands at 22 k-points) to 5.4 min (80 atoms, 12 k-points, bands at 22 k-points) on 16 vCPUs, summing to 14 min.", "HSE06 single point, 4 runs (spin-polarised, cell with vacuum): from 4.6 min (50 atoms, 8 k-points) to 9.6 min (40 atoms, 12 k-points) on 16 vCPUs, summing to 26 min.", "Together these used 58 vCPU-hours.", "These runs were for 7 cuts of its faces together."]}}